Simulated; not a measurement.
{"what": "the Al 2p XPS line, atom by atom", "series": ["the Al 2p line in this stack, by the atom's bonds and depth, with typical atoms of the commonest and the most unlike bondings"], "stack": "amorphous Al₂O₃ on monolayer WSe₂", "model": "The clean cell has 220 atoms and is 13.2 × 11.4 Å in the plane. It repeats 6 Å of monolayer WSe₂ and 13 Å of amorphous Al₂O₃, with no vacuum. The periodic stack alternates unstrained monolayer WSe₂ with amorphous Al₂O₃, whose outermost O atoms are 11 Å apart, across van der Waals gaps. The oxide's faces have 2.7 H atoms per nm², in six hydroxyl groups and one water molecule that is bound to Al. The oxide was melted and quenched alone, between flat walls, on the learned potential NEP89, and then annealed on the learned potential PET-MAD, while a restraint kept the film from polarising along the normal. This one was chosen from 8 that r²SCAN+rVV10 relaxed, by their energies, gaps, built-in fields and odd coordinations. r²SCAN+rVV10 aged it by keeping whichever of 126 local disturbances lowered it, and relaxed its atoms and its period. It is one model of many possible local structures.", "method": "XPS binding energies by ΔSCF in VASP 6.6.1, with plane waves to 420 eV and PAW potentials, in the screened hybrid HSE06, the meta-GGA r²SCAN and the GGA PBEsol, each self-consistent. A binding energy is the total energy with one core electron taken from one atom, less the ground state's, with the atoms held. The valence electrons relax about the hole. The hole is spherical and has no spin, and the other core electrons are frozen, so there are no multiplets, spin–orbit splittings, satellites or widths. The structures were relaxed beforehand in our DFT code's HSE06 with D3(BJ). The runs have the one k-point (¼, ¼, ¼). The electron leaves the cell, and the hole's periodic images are removed by this study's own solution of Komsa and Pasquarello's model, with the layers' calculated optical permittivities. That leaves a lone hole at its nearest interface, with the thick layer on each side going on for ever, and with any layer of under 8.5 Å between them as it is. No layer has free carriers. That model has 0.9 Å of vacuum on each side of the monolayer, which best fitted the calculated potential about holes in such stacks. The PAW files are Al_GW, H, O, Se_GW and W_sv_GW. VASP's warning from BRMIX comes once, as a charged cell's run starts from neutral atoms' densities, and is harmless there. Where mixing didn't settle, a run went on by direct minimisation, and any error from FEXCP is that first try's.", "known_errors": "Against measurements, this study's HSE06 values (r²SCAN's at metals) were off on average by 0.32 eV (28.4%) in 55 shifts of atoms at interfaces or defects (with the right sign in 50 of the 51 of 0.3 eV or more), 0.33 eV (12.1%) in 16 shifts between layers (with the right sign in 16 of the 16 of 0.3 eV or more) and 0.42 eV (42% of a typical shift of 1 eV) in 38 lines counted from another element's or from a metal's Fermi level. Our marks are 25% with nine right signs in ten for each of the first two groups, and 0.5 eV for the third. By those, the first misses. Without GeO₂'s values, whose miss led us to change Ge's PAW file, the first group was 0.29 eV (26.6%) off, and the first misses. 49 more measured values have no calculated one. A measured peak's assignment to a bonding is itself often inferred, and some were measured on another shell, as Ga's and Ge's 3d. As a test of the frozen core, HSE06's shifts between gas molecules were set against all-electron ΔSCF in PySCF: Al 2p was, on average over 2 shifts, 0.15 eV (12%) off. In r²SCAN, a cell of twice the area moved six shifts in three clean stacks by up to 0.04 eV (4% of a shift of 1 eV), and a 4 × 4 mesh of k-points by up to 0.01. A shift between two layers includes this model's interface dipole. Its error can only be judged from the band offsets, which have the functional's own error too.", "conventions": "A shift is positive where the binding energy is higher, and counts from a layer's mean line in the clean stack: Al 2p from that of the amorphous Al₂O₃. A mean line is that of the layer's regular inner atoms, with their mean initial state and the mean screening of up to three of them. A shift's initial-state part is that of the core's Kohn–Sham level in the ground state, and its final-state part is the rest, which comes from how the hole is screened. Each binding energy is calculated as a difference from the same line in a gas, and put on an absolute scale by the measured Al 2p at 79.33 eV in Al(C₅H₇O₂)₃ (as given in Schaaf, Lawrence Berkeley Laboratory preprint LBL-4176, 1975, on an old scale that is probably about 0.2 eV low). A shift uses no measured value. The valence edge of monolayer WSe₂ is the lone sheet's, at the layer's middle in the clean stack, in each functional's own bands, and a crystal's includes spin–orbit coupling. Its distance from this cell's last filled level is our DFT code's, with r²SCAN's for PBEsol. A measurement from the Fermi level is higher by that level's height over the edge. An IAO charge is an atom's charge in our DFT code's intrinsic atomic orbitals, in HSE06, without the hole. Atoms keep their numbers in the clean stack. A depth counts from the plane that divides two layers, which an interface's own atoms can lie on either side of. Interface 1 is monolayer WSe₂ under amorphous Al₂O₃. Interface 2 is monolayer WSe₂ over amorphous Al₂O₃.", "mean_lines": [{"line": "Al 2p", "layer": "amorphous Al₂O₃", "inner_atoms": 34, "of_which_a_hole_counts_in_the_mean": 3, "shift_eV": "the zero", "Al 2p binding energy from the valence edge of monolayer WSe₂, eV": {"HSE06": 74.29, "r²SCAN": 74.41, "PBEsol": 74.52}, "standard_deviation_of_their_initial_state_shifts_in_PBEsol_eV": 0.36, "slope_of_the_layer's_initial_state_shifts_along_z_in_PBEsol_eV_per_nm": -0.14, "part of the line that is screening by the other layers, in the continuum model, eV": -0.05}], "atoms_with_a_hole": [{"atom": "Al65", "place": "2.0 Å into the amorphous Al₂O₃ from interface 1", "bonds_angstrom": {"O156": 1.691, "O148": 1.714, "O117": 1.833, "O184": 1.868}, "iao_charge": 1.3, "Al 2p shift, eV": {"HSE06": -1.23, "r²SCAN": -1.22, "PBEsol": -1.12}, "parts_of_PBEsol's_shift_eV": {"initial_state": -1.1, "final_state": -0.02}}, {"atom": "Al75", "place": "2.2 Å into the amorphous Al₂O₃ from interface 1", "bonds_angstrom": {"O128": 1.739, "O201": 1.748, "O149": 1.769, "O138": 1.825}, "iao_charge": 1.35, "Al 2p shift, eV": {"HSE06": -0.12, "r²SCAN": -0.12, "PBEsol": -0.08}, "parts_of_PBEsol's_shift_eV": {"initial_state": -0.09, "final_state": 0.01}}, {"atom": "Al108", "place": "2.4 Å into the amorphous Al₂O₃ from interface 1", "bonds_angstrom": {"O180": 1.689, "O136": 1.831, "O183": 1.85, "O201": 1.885, "O137": 2.023}, "iao_charge": 1.28, "Al 2p shift, eV": {"HSE06": -0.68, "r²SCAN": -0.66, "PBEsol": -0.63}, "parts_of_PBEsol's_shift_eV": {"initial_state": -0.57, "final_state": -0.06}}, {"atom": "Al111", "place": "5.0 Å into the amorphous Al₂O₃ from interface 1", "bonds_angstrom": {"O137": 1.718, "O141": 1.777, "O158": 1.787, "O168": 1.858, "O183": 2.12}, "iao_charge": 1.34, "Al 2p shift, eV": {"HSE06": 0.0, "r²SCAN": 0.0, "PBEsol": 0.0}, "parts_of_PBEsol's_shift_eV": {"initial_state": -0.05, "final_state": 0.05}}, {"atom": "Al102", "place": "5.1 Å into the amorphous Al₂O₃ from interface 1", "bonds_angstrom": {"O167": 1.845, "O183": 1.857, "O138": 1.873, "O135": 1.895, "O168": 1.971, "O178": 2.073}, "iao_charge": 1.27, "Al 2p shift, eV": {"HSE06": 0.16, "r²SCAN": 0.19, "PBEsol": 0.13}, "parts_of_PBEsol's_shift_eV": {"initial_state": 0.2, "final_state": -0.07}}, {"atom": "Al66", "place": "6.1 Å into the amorphous Al₂O₃ from interface 2", "bonds_angstrom": {"O173": 1.69, "O200": 1.759, "O160": 1.766, "O168": 1.78}, "iao_charge": 1.37, "Al 2p shift, eV": {"HSE06": -0.21, "r²SCAN": -0.21, "PBEsol": -0.17}, "parts_of_PBEsol's_shift_eV": {"initial_state": -0.29, "final_state": 0.12}}, {"atom": "Al103", "place": "6.1 Å into the amorphous Al₂O₃ from interface 2", "bonds_angstrom": {"O118": 1.845, "O174": 1.884, "O197": 1.885, "O171": 1.963, "O207": 2.028, "O205": 2.044}, "iao_charge": 1.27, "Al 2p shift, eV": {"HSE06": -0.3, "r²SCAN": -0.28, "PBEsol": -0.29}, "parts_of_PBEsol's_shift_eV": {"initial_state": -0.26, "final_state": -0.03}}, {"atom": "Al107", "place": "5.8 Å into the amorphous Al₂O₃ from interface 2", "bonds_angstrom": {"O205": 1.842, "O119": 1.857, "O164": 1.871, "O124": 1.875, "O196": 2.031}, "iao_charge": 1.32, "Al 2p shift, eV": {"HSE06": 0.45, "r²SCAN": 0.45, "PBEsol": 0.41}, "parts_of_PBEsol's_shift_eV": {"initial_state": 0.43, "final_state": -0.02}}], "agreement_of_the_functionals_on_those_shifts": {"margin": 0.1, "all methods": {"on_each_atom's_sign": {"agree": 6, "disagree": 0, "too_close_to_tell": 2}, "on_each_pair's_order": {"agree": 25, "disagree": 0, "too_close_to_tell": 3}}, "r²SCAN against HSE06": {"on_each_atom's_sign": {"agree": 7, "disagree": 0, "too_close_to_tell": 1}, "on_each_pair's_order": {"agree": 26, "disagree": 0, "too_close_to_tell": 2}, "mean_difference": 0.01, "mean_absolute_difference_as_percent_of_the_mean_size": 2.5, "mean_absolute_difference_in_changes_between_atoms_as_percent_of_their_mean_size": 2.2}, "PBEsol against HSE06": {"on_each_atom's_sign": {"agree": 6, "disagree": 0, "too_close_to_tell": 2}, "on_each_pair's_order": {"agree": 25, "disagree": 0, "too_close_to_tell": 3}, "mean_difference": 0.0225, "mean_absolute_difference_as_percent_of_the_mean_size": 10.2, "mean_absolute_difference_in_changes_between_atoms_as_percent_of_their_mean_size": 9.4}}, "PBEsol's initial-state shifts of all the Al atoms, with no hole": [{"layer": "amorphous Al₂O₃", "bonded_to": "four O", "atoms": 29, "mean_eV": -0.08, "range_eV": [-1.1, 0.65]}, {"layer": "amorphous Al₂O₃", "bonded_to": "five O", "atoms": 29, "mean_eV": -0.02, "range_eV": [-0.81, 0.66]}, {"layer": "amorphous Al₂O₃", "bonded_to": "six O", "atoms": 6, "mean_eV": 0.22, "range_eV": [-0.26, 0.8]}], "median minutes for one hole on 32 CPUs, with each functional starting from the last one's orbitals": {"PBEsol": 2.4, "r²SCAN": 3.3, "HSE06": 14.8}, "run_times": ["single points of the ground state in VASP, in PBEsol, then r²SCAN, then HSE06 (220 atoms): 2,645 s on 32 vCPUs (AMD EPYC).", "single points with a core hole in VASP, in PBEsol, then r²SCAN, then HSE06, 8 runs (220 atoms): 850 to 1,625 s each on 32 vCPUs (AMD EPYC, Intel Xeon)."]}